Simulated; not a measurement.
{"formula": "SnGeTe2", "space_group": "R3m", "property": "relaxed structure and formation energy", "method": {"name": "r²SCAN+rVV10", "program": "dft", "known_error": "On layered crystals in our tests, it missed measured formation enthalpies by 0.08 eV per atom and volumes by 1.9% on average. Its competing phases and elements may have used one too. Put on one zero, their energies agreed within 0.13 meV per atom in nine of ten, but about one magnetic run in fifty ended in another state."}, "notes": ["A learned potential took the relaxation's first steps, and DFT finished it. No distortion of lower symmetry was looked for, except any that an order of spins or orbitals brings, so the crystal may be unstable against one.", "The hull is built from a list of measured and predicted phases of these elements, in the same method. Most of those were relaxed by a learned potential and then loosely by DFT, which in a few left the potential's cell as it was.", "A label such as Te1 counts that element's sites, in the structure's order.", "The formation energy is relative to grey Sn, diamond Ge and trigonal Te.", "With spin–orbit coupling a gap in r²SCAN+rVV10 is usually too narrow, so it needn't be nearer the real one than the gap without."], "caution": "Some of these results are doubtful; see the notes after them.", "structure": {"cell": {"a": 4.184, "c": 24.708}, "sites": [["Sn", "3a", 0, 0, 0], ["Ge", "3a", 0, 0, 0.1752], ["Te", "3a", 0, 0, 0.5974], ["Te", "3a", 0, 0, 0.7841]], "relaxed_in": "r²SCAN+rVV10", "before_relaxation": {"source": "a calculated one from the Alexandria database", "space_group": "R3m", "cell": {"a": 4.255, "c": 24.456}, "sites": [["Sn", "3a", 0, 0, 0], ["Ge", "3a", 0, 0, 0.1737], ["Te", "3a", 0, 0, 0.5956], ["Te", "3a", 0, 0, 0.7811]]}}, "values": {"formation_energy_eV_per_atom": -0.113, "energy_above_hull_meV_per_atom": 63, "cohesive_energy_eV_per_atom": 3.25, "band_gap_eV": 0.13, "gap_is_direct": false, "least_direct_gap_eV": 1.12, "density_g_per_cm3": 5.94, "volume_Å3_per_atom": 31.21, "magnetic_order": "none", "formation_energy_with_spin_orbit_eV_per_atom": -0.105, "band_gap_with_spin_orbit_eV": 0.0, "states_at_fermi_level_with_spin_orbit_per_eV_per_atom": 0.014, "dimensions_of_bonding": 2, "is_polar": true, "nearest_neighbours_Å": {"Ge–Te": 2.81, "Sn–Te": 2.96}, "neighbours": {"Sn": "3 Te at 2.96 Å [SnTe₃ trigonal pyramid]", "Ge": "6 Te (3 at 2.81 and 3 at 3.26 Å)", "Te1": "3 Sn at 2.96 Å and 3 Ge at 3.26 Å", "Te2": "3 Ge at 2.81 Å"}, "lowest_mixture_of_other_formulas": [{"formula": "GeTe", "space_group": "R-3m", "share_of_atoms": 0.5, "formation_energy_eV_per_atom": -0.069, "structure_is_from": "Alexandria"}, {"formula": "SnTe", "space_group": "Fm-3m", "share_of_atoms": 0.5, "formation_energy_eV_per_atom": -0.283, "structure_is_from": "the Materials Project"}], "energy_above_that_mixture_meV_per_atom": 63}, "notes_on_the_results": {"notes": ["The values with spin–orbit coupling rest on a further run, with no atom moved. All the others leave it out. The states at the Fermi level that it has with the coupling are averaged over about 0.1 eV, and the mesh of k-points doesn't resolve so few.", "With a gap as narrow as this crystal's, r²SCAN+rVV10 can put the wrong valley lowest, as it does in Ge.", "Through its 3 Te, Sn shares edges with 3 Ge, and corners with 6 Sn (Sn–Te–Sn 90°) and 3 Ge. Through its 6 Te, Ge shares edges with 3 Sn and 6 Ge, and corners with 3 Sn.", "The strongest bonds, judged by their lengths, form layers, and the shortest contact between those is Sn–Te at 3.77 Å.", "Another structure of this formula, one from Alexandria in space group R-3m, lies 27 meV per atom below the crystal. That structure has a formation energy of −0.140 eV per atom and 29.1 Å³ per atom, and is listed with 4 atoms in its primitive cell. On its own mesh of k-points, that structure's gap is 0.2 eV in r²SCAN+rVV10 (a full calculation, which looks between those k-points, may find it up to 1 eV narrower, or closed).", "No moments survive from a start with parallel spins.", "The band gap is indirect, from a point near k = (0.03, 0.03, 0) to a point near k = (0.41, 0, 0.89). The least direct gap lies at a point near k = (0, 0.13, 1.07). Here k is in the reciprocal axes of the conventional cell.", "With spin–orbit coupling it has no gap, as the valence and conduction bands overlap by at least 0.08 eV.", "In r²SCAN+rVV10, a gap as narrow as this crystal's is often half the real one, or less."]}, "run_times": {"relaxation_and_ground_state": ["The learned potential PET-MAD, first guess at the structure, which DFT may not use (4 atoms): 12 s on 4 vCPUs (Intel Xeon).", "r²SCAN+rVV10 single point, 4 runs (4 atoms, 100 k-points): from 3 s (light settings) to 5 s (spin-polarised) on 4 vCPUs (AMD EPYC), summing to 16 s.", "r²SCAN+rVV10 relaxation, 2 runs (4 atoms): 12 s (196 k-points, 10 steps) and 12 s (392 k-points, 6 steps) on 4 vCPUs (AMD EPYC).", "r²SCAN+rVV10 single point with band energies, 5 runs (4 atoms, 242 k-points): from 5 s (bands at 9 k-points) to 10 s (bands at 151 k-points) on 4 vCPUs (AMD EPYC), summing to 35 s.", "r²SCAN+rVV10+SOC single point with band energies (4 atoms, 100 k-points, bands at 13 k-points): 8 s on 4 vCPUs (AMD EPYC).", "r²SCAN+rVV10+SOC single point with density of states (4 atoms, 1,323 k-points): 2.5 min on 16 vCPUs (Intel Xeon).", "Together these used 46 vCPU-minutes."]}}